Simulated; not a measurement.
{"material": "amorphous Ge₅₀Si₅₀ oxide", "nominal_atomic_percent": {"Ge": 16.67, "O": 66.67, "Si": 16.67}, "how_its_cells_were_made": "The learned potential PET-MAD-S 1.6 cooled 6 melts of about 102 atoms (starting temperature 3800 to 4300 K) at 84 to 94 K/ps, with its pressure corrected to DFT's, to 45% of their starting temperature, and then to 300 K in a few ps. VASP, in r²SCAN+rVV10 without spin, then relaxed each glass's atoms and volume at 0 K. Springs kept the hot anions from pairing. So fast a quench leaves more disorder than a real glass has, and the composition may really crystallise or unmix.", "cell": "Number 2 of 6. One cell's values scatter about the glass's.", "atoms_in_the_cell": {"Ge": 17, "O": 68, "Si": 17}, "structure": {"method": "A learned potential's quench, last relaxed in r²SCAN+rVV10 by our DFT code.", "cubic_cell_side_angstrom": 11.753, "positions_angstrom": {"Ge": [[6.08, 2.78, 7.28], [6.29, 8.1, 9.83], [10.61, 4.0, 4.4], [4.3, 9.11, 2.14], [1.56, 5.49, 0.02], [3.8, 4.3, 2.17], [3.77, 0.24, 9.67], [3.29, 7.58, 9.83], [0.65, 4.15, 9.06], [7.72, 2.96, 4.71], [4.56, 2.89, 4.63], [1.0, 0.79, 8.36], [9.83, 8.34, 7.07], [0.83, 7.16, 8.72], [6.98, 9.15, 7.05], [5.94, 9.92, 4.46], [2.97, 1.39, 2.61]], "O": [[3.63, 2.66, 1.59], [11.48, 7.52, 10.02], [9.24, 7.66, 11.41], [3.17, 0.01, 1.6], [5.45, 9.48, 0.9], [11.61, 7.13, 7.25], [2.18, 8.25, 8.66], [3.11, 10.94, 10.87], [1.22, 4.09, 10.73], [8.88, 4.15, 4.19], [4.72, 7.49, 2.61], [2.71, 0.43, 8.29], [6.6, 6.4, 10.29], [9.28, 5.6, 1.36], [3.89, 1.35, 4.11], [9.23, 8.11, 2.31], [8.59, 1.46, 0.56], [6.17, 3.04, 3.94], [6.45, 11.72, 0.1], [0.43, 11.5, 9.62], [7.11, 6.99, 1.28], [5.3, 11.33, 9.23], [7.15, 9.36, 10.67], [11.27, 4.68, 2.95], [5.39, 5.02, 2.04], [8.02, 10.09, 1.27], [2.1, 6.98, 11.02], [11.56, 11.54, 4.49], [9.34, 6.58, 6.88], [10.53, 9.92, 10.9], [10.83, 4.78, 8.43], [8.43, 1.46, 4.2], [10.99, 9.56, 6.42], [11.7, 5.75, 0.63], [3.55, 4.14, 3.92], [7.73, 0.7, 9.75], [5.81, 3.44, 8.85], [10.89, 0.84, 11.51], [4.81, 4.28, 11.06], [4.6, 3.01, 6.36], [9.41, 11.63, 5.98], [4.15, 6.12, 9.38], [7.48, 3.36, 6.42], [9.51, 8.65, 8.8], [0.13, 0.29, 6.97], [2.8, 9.27, 1.28], [6.4, 1.09, 7.43], [7.43, 10.54, 7.98], [5.59, 9.2, 6.0], [4.46, 10.12, 3.56], [4.72, 6.67, 0.17], [9.03, 10.6, 3.6], [10.56, 1.14, 2.36], [11.16, 4.88, 5.79], [10.49, 3.29, 0.82], [0.87, 10.81, 0.43], [0.78, 2.53, 8.47], [1.29, 1.51, 2.97], [6.51, 2.47, 11.22], [6.85, 11.34, 4.92], [11.19, 2.38, 4.64], [4.61, 8.69, 10.03], [6.63, 7.88, 8.16], [4.06, 1.87, 10.25], [7.0, 8.96, 3.45], [1.57, 5.56, 8.53], [8.42, 8.88, 6.13], [2.52, 5.21, 1.45]], "Si": [[8.37, 9.43, 2.7], [5.57, 6.56, 1.56], [8.74, 7.1, 1.11], [2.47, 10.72, 0.59], [10.15, 1.7, 0.91], [6.73, 0.06, 8.62], [10.97, 11.14, 5.98], [10.68, 5.71, 7.08], [11.6, 1.17, 3.62], [11.52, 11.19, 11.05], [8.43, 11.67, 4.69], [6.75, 10.15, 0.29], [10.68, 4.79, 1.43], [5.27, 2.93, 10.31], [7.39, 1.14, 11.29], [5.14, 5.78, 10.62], [10.15, 8.45, 10.29]]}}, "density": {"method": "The volume that VASP's r²SCAN+rVV10 gave after the learned potential's quench.", "known_error": "It was 4% from the measured density (root mean square) in 45 oxide glasses and dense films.", "g_per_cm3": 2.86}, "thermal_conductivity": {"method": "Calculated by the harmonic theory of Allen and Feldman, in r²SCAN+rVV10 without spin, by our plane-wave PAW DFT code. That relaxed the cell's atoms again at its volume, to 0.003 eV/Å, and found its force constants by perturbation theory, at 500 eV and Γ. They were interpolated to 4×4×4 wavevectors, with the long-ranged forces of the Born charges. A mode's diffusivity sums its couplings to the others by the heat flux, and we gave that sum's delta function a Gaussian's standard deviation of 1.3 meV, which is four spacings of the lower half of the modes. The modes have Bose–Einstein statistics, and the structure is frozen at every temperature. Anharmonicity, the long free paths of sound waves, any electrons' heat and a film's interfaces are left out.", "known_error": "It usually reads low, and it failed its check on films. For about 55 bulk oxide glasses at room temperature, it gave a median 0.8 of the measured value, and 0.65 to 1.1 for eight in ten. About a quarter of those were measured as diffusivities, which we multiplied by our own heat capacities. For 19 oxide and nitride films the median was 0.8 too, but that range was 0.5 to 1.6, and it predicted the changes between one laboratory's films no better than assuming none. In–Zn and In–Ga–Zn oxides read 0.45 to 0.75, and no oxide of Hf or Zr could be checked. Other temperatures are nearly unchecked, and the cold values can be much lower still, as Si₃N₄'s was at 100 K.", "at_300_k_w_per_m_k": 0.606, "along_x_y_and_z_at_300_k_w_per_m_k": [0.591, 0.621, 0.605], "by_temperature_w_per_m_k": {"100 K": 0.359, "150 K": 0.463, "200 K": 0.528, "250 K": 0.573, "300 K": 0.606, "400 K": 0.651, "500 K": 0.68, "600 K": 0.699}}, "dielectric_response": {"method": "Perturbation theory in r²SCAN+rVV10 by our DFT code, on a shifted 2×2×2 mesh, with the ions' part from the harmonic modes at Γ. One soft mode can dominate that part in a cell.", "known_error": "These weren't themselves checked against measurements. In 356 oxide cells both constants were a median 2% above those of a method in VASP, whose static constant erred by about 25% against measured oxides. That one was 1.6 to 1.8 times too high for five of nine films with much La or Zr, and only 0.4 to 0.6 of the four highest measured constants, those of Nb₂O₅, SrTa₂O₆, LaLuO₃ and a bismuth borate.", "electronic_dielectric_constant": 2.32, "static_dielectric_constant": 4.51, "mean_born_charges_e": {"Ge": 3.17, "O": -1.61, "Si": 3.26}}, "run_times": ["r²SCAN+rVV10 relaxation, perturbation theory with a field and Allen–Feldman sums in our DFT code (102 atoms): 720 s on 16 vCPUs (AMD EPYC)."]}